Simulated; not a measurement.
{"material": "amorphous SiO₂/largely crystalline HfO₂ with an oxide layer of 50% Al and 50% Y", "family": "dipole layers between amorphous silica and largely crystalline hafnia", "design": {"dopant": "Y", "codopant": "Al", "share": 50}, "added_cations_1e14_per_cm2": {"Al": 3.63, "Y": 3.63}, "method": "Learned potentials made this structure. NEP89 quenched the two films, and PET-MAD relaxed them, and then, with every mass set to 25 u, melted the middle of the stack at 5000 K, held it at 3200 K for 4.5 ps, cooled it to 1400 K in 9 ps and then to 100 K, and relaxed it. r²SCAN at 500 eV (PAW, Γ point, dipole correction) then relaxed it for up to 12 steps, towards 0.12 eV/Å. Atoms tagged 0 stayed where the potentials put them, and those tagged 2 moved as one body. The undoped stacks' and crystalline oxides' values were calculated beforehand in the DFT code, with the same PAW files. A threshold shift is the vacuum step of a blank, which is the same stack with a layer of HfO₂, less this stack's.", "check_against_measurements": "This method missed its check: for six elements, differences between mean shifts were 0.32 V off, where 0.25 was allowed and predicting no change gives 0.44. That supports a large change's direction, and not its size. The other quantities are unchecked. Measured with Al alone, in other stacks: +40 mV for each 10¹⁴/cm² (Suarez-Segovia et al., IEEE Electron Device Letters), and +0.12 V for 0.56 nm of its oxide (Zheng et al., IEEE Transactions on Electron Devices, 2022). Measured with Y alone, in other stacks: −0.14 V for 0.1 nm of its oxide, and −0.22 V for 0.7 nm (Zheng et al., IEEE Transactions on Electron Devices, 2022).", "limits": "There is no silicon channel, gate metal or fixed charge, and the layer was put at the interface by hand. The potentials have no explicit long-range electrostatics. PET-MAD's energies favour large dipoles more than r²SCAN's do, so it probably exaggerates differences between layers. The slab's free faces can set its gap. The melt's height is fixed by an assumed volume for each oxide, which the added thickness mostly repeats.", "note": "This is one small glass. Its step scatters from glass to glass by 0.6 to 1.2 V, depending on the layer, so only the mean of many is a prediction. A state's shares are as the DFT code divides it among the atoms, and another division would give other shares.", "zero_of_the_shifts": "The blank only adds HfO₂ to HfO₂, which should shift nothing, yet its vacuum step lies 0.26 ± 0.05 V from that of the stack with no layer, for an unknown cause. So the zero of these shifts is unsure by about that much, and those from the blank were mostly more negative than the measured ones. This layer's mean shift is negative from the blank and positive from the stack with no layer, so the calculation doesn't show which way it moves a threshold.", "threshold_shift_of_all_cells_V": {"mean": -0.181, "standard_error": 0.07, "cells": 128, "mean_from_the_stack_with_no_layer": 0.084}, "r2SCAN": {"vacuum_step_hafnia_less_silica_eV": -1.406, "slab_gap_eV": 4.37, "highest_filled_state_shares": {"O": 0.95, "Si": 0.03, "Hf": 0.0, "Y": 0.0, "Al": 0.01}, "lowest_empty_state_shares": {"O": 0.48, "Si": 0.0, "Hf": 0.49, "Y": 0.02, "Al": 0.01}, "threshold_shift_V": 0.952, "largest_force_left_eV_per_angstrom": 0.044, "dopants": {"Al": {"effective_coordination_number": 3.92, "oxygen_bond_angstrom": 1.766, "share_of_its_oxygens_on_Si": 0.62, "share_of_its_oxygens_on_Hf": 0.38}, "Y": {"effective_coordination_number": 6.23, "oxygen_bond_angstrom": 2.327, "share_of_its_oxygens_on_Si": 0.36, "share_of_its_oxygens_on_Hf": 0.73}}, "Si_O_Si_bridges": 40, "oxygens_on_one_Si": 16, "O_O_bonds": 0}, "structure_from_the_learned_potentials": {"cell_angstrom": [10.5, 10.5, 29.0], "elements": "O O Si Si Si O O O Si O O Si O O Si O Si O Si Si O O O O O Si O Si O O O O Si O Si Si O O Si O O O O Si O O O O O O Si O O Si O O O O O O Si O Si O Si Si O O O Si Si O O O O O O O Hf O O Hf O Hf O Hf Hf O Hf O Hf Hf O O Hf O O O Hf O O O O O O Hf O O Hf O O Hf O O Hf O Hf O Hf O Hf Hf Hf O Hf O Hf O O O Hf O O O O O O O O O Hf O O Hf O Y O Al Al Y O O O Al O O Y O O O O O Y Al", "tags": "11100011100110011011101000011110000000100010011110101111001111101011100022111121112122111221121122212221122111211111211112212211121212112211111211111111111111111111", "positions_angstrom": [[5.349, 10.446, 10.956], [2.568, 0.912, 12.891], [0.055, 5.704, 10.619], [5.177, 0.056, 6.855], [10.236, 8.836, 7.241], [8.065, 0.122, 8.554], [3.587, 3.277, 14.051], [2.063, 0.129, 10.43], [5.516, 1.217, 15.922], [1.141, 4.42, 7.634], [4.697, 5.555, 5.674], [0.35, 8.514, 13.563], [10.371, 1.252, 9.058], [2.021, 5.082, 5.27], [1.091, 3.98, 6.068], [1.167, 6.254, 9.567], [6.378, 9.648, 11.927], [6.965, 6.523, 6.818], [9.424, 10.482, 9.424], [4.735, 3.976, 9.288], [9.813, 4.367, 10.053], [5.476, 10.496, 8.418], [7.982, 6.839, 9.196], [4.266, 1.364, 6.456], [8.49, 2.088, 6.825], [3.159, 6.142, 5.8], [2.283, 10.496, 5.484], [5.722, 1.017, 9.727], [0.803, 4.746, 11.827], [0.811, 6.929, 13.76], [5.356, 4.44, 10.7], [9.384, 10.019, 6.445], [2.674, 8.983, 5.998], [4.204, 9.258, 6.575], [2.622, 1.268, 6.468], [8.585, 3.684, 6.481], [8.774, 4.814, 7.662], [2.877, 6.382, 7.387], [1.443, 1.266, 9.462], [6.706, 0.15, 6.249], [2.934, 7.616, 5.116], [1.292, 8.655, 6.83], [9.185, 10.455, 10.965], [8.154, 0.487, 6.976], [1.854, 2.555, 5.89], [7.29, 8.57, 11.074], [3.21, 4.558, 9.202], [5.712, 8.796, 13.169], [4.761, 2.33, 9.337], [9.471, 7.399, 7.048], [3.201, 1.659, 14.173], [7.084, 4.106, 5.89], [7.088, 6.088, 11.669], [0.079, 3.323, 11.07], [4.514, 0.813, 14.666], [1.611, 0.484, 18.159], [10.009, 3.853, 5.635], [5.543, 4.683, 8.038], [3.253, 8.894, 12.142], [9.548, 6.832, 11.208], [7.949, 7.123, 10.779], [6.043, 4.391, 13.321], [2.221, 10.081, 11.946], [2.164, 1.002, 8.028], [5.714, 5.282, 12.025], [2.068, 5.464, 8.451], [9.52, 2.482, 11.908], [1.402, 2.621, 10.416], [2.037, 1.703, 15.36], [8.352, 6.4, 7.68], [6.032, 5.204, 6.564], [10.206, 9.215, 8.821], [9.361, 3.295, 22.239], [1.855, 10.155, 21.62], [10.017, 1.831, 20.314], [2.279, 3.226, 17.895], [10.307, 7.29, 16.303], [0.477, 8.611, 19.423], [3.298, 8.556, 22.069], [8.11, 5.285, 16.542], [7.614, 4.369, 20.351], [9.302, 8.415, 17.757], [9.939, 8.639, 23.884], [5.801, 3.662, 20.774], [1.886, 1.56, 23.545], [3.066, 1.519, 21.882], [0.867, 3.538, 16.268], [4.935, 5.684, 20.937], [6.477, 6.464, 16.587], [4.115, 3.337, 22.035], [8.672, 1.376, 22.035], [0.537, 0.097, 19.887], [6.784, 6.044, 18.607], [6.796, 4.712, 22.78], [5.881, 10.438, 21.025], [7.51, 8.281, 16.986], [9.752, 6.989, 21.998], [7.198, 7.702, 23.81], [5.923, 6.576, 22.859], [3.424, 8.4, 20.027], [9.866, 10.13, 21.744], [1.49, 3.511, 21.746], [1.966, 8.607, 23.699], [6.831, 1.894, 21.228], [5.904, 2.735, 15.714], [0.612, 6.882, 23.459], [1.709, 6.771, 21.76], [9.179, 10.35, 18.744], [1.799, 7.36, 15.884], [2.253, 5.046, 19.943], [1.878, 4.986, 23.768], [3.576, 1.801, 18.585], [9.646, 9.911, 16.28], [4.642, 0.881, 17.238], [8.544, 1.112, 17.3], [8.041, 2.788, 18.088], [8.705, 5.199, 22.0], [6.479, 9.262, 19.55], [0.876, 3.424, 19.725], [2.507, 9.004, 16.897], [0.733, 6.624, 19.786], [3.009, 5.132, 22.06], [0.498, 3.344, 23.44], [2.0, 6.812, 18.079], [8.368, 8.498, 22.405], [9.881, 1.379, 23.727], [1.065, 0.103, 16.274], [10.106, 4.924, 20.367], [7.118, 6.997, 14.773], [7.365, 10.292, 22.403], [5.8, 7.396, 19.774], [9.902, 5.17, 23.78], [2.085, 1.739, 20.123], [5.382, 8.347, 21.622], [7.398, 6.969, 21.303], [10.241, 1.822, 16.486], [3.927, 6.722, 23.12], [4.293, 10.48, 22.307], [0.145, 4.356, 14.645], [9.429, 6.685, 18.797], [8.485, 4.751, 18.533], [4.528, 1.199, 20.207], [4.732, 3.496, 19.012], [0.673, 10.229, 23.333], [7.335, 0.204, 12.771], [3.564, 5.106, 17.869], [7.054, 1.704, 10.363], [5.201, 3.966, 14.762], [4.197, 7.832, 13.117], [2.251, 5.24, 13.619], [6.964, 0.442, 16.055], [1.223, 9.174, 14.796], [2.179, 5.232, 15.958], [3.144, 8.187, 18.324], [9.271, 8.365, 13.792], [0.768, 9.417, 12.314], [9.201, 6.116, 14.725], [4.991, 5.182, 16.044], [4.65, 7.259, 17.969], [4.403, 6.212, 12.377], [10.449, 4.173, 17.951], [3.308, 7.194, 14.506], [7.516, 9.147, 14.721], [8.249, 1.271, 11.589]]}, "structure_after_r2SCAN": {"cell_angstrom": [10.5, 10.5, 29.0], "elements": "O O Si Si Si O O O Si O O Si O O Si O Si O Si Si O O O O O Si O Si O O O O Si O Si Si O O Si O O O O Si O O O O O O Si O O Si O O O O O O Si O Si O Si Si O O O Si Si O O O O O O O Hf O O Hf O Hf O Hf Hf O Hf O Hf Hf O O Hf O O O Hf O O O O O O Hf O O Hf O O Hf O O Hf O Hf O Hf O Hf Hf Hf O Hf O Hf O O O Hf O O O O O O O O O Hf O O Hf O Y O Al Al Y O O O Al O O Y O O O O O Y Al", "tags": "11100011100110011011101000011110000000100010011110101111001111101011100022111121112122111221121122212221122111211111211112212211121212112211111211111111111111111111", "positions_angstrom": [[5.298, 10.491, 10.937], [2.479, 0.879, 12.796], [0.031, 5.721, 10.582], [5.177, 0.056, 6.855], [10.236, 8.836, 7.241], [8.065, 0.122, 8.554], [3.512, 3.28, 13.897], [2.055, 0.12, 10.352], [5.347, 1.198, 15.855], [1.141, 4.42, 7.634], [4.697, 5.555, 5.674], [0.252, 8.498, 13.396], [10.354, 1.263, 9.024], [2.021, 5.082, 5.27], [1.091, 3.98, 6.068], [1.144, 6.272, 9.535], [6.335, 9.683, 11.887], [6.965, 6.523, 6.818], [9.426, 10.487, 9.413], [4.729, 3.994, 9.284], [9.776, 4.388, 10.027], [5.476, 10.496, 8.418], [7.969, 6.842, 9.19], [4.266, 1.364, 6.456], [8.49, 2.088, 6.825], [3.159, 6.142, 5.8], [2.283, 10.496, 5.484], [5.692, 1.042, 9.707], [0.787, 4.764, 11.776], [0.723, 6.928, 13.66], [5.378, 4.462, 10.68], [9.384, 10.019, 6.445], [2.674, 8.983, 5.998], [4.204, 9.258, 6.575], [2.622, 1.268, 6.468], [8.585, 3.684, 6.481], [8.774, 4.814, 7.662], [2.877, 6.382, 7.387], [1.423, 1.281, 9.437], [6.706, 0.15, 6.249], [2.934, 7.616, 5.116], [1.292, 8.655, 6.83], [9.176, 10.484, 10.953], [8.154, 0.487, 6.976], [1.854, 2.555, 5.89], [7.24, 8.591, 11.035], [3.203, 4.582, 9.231], [5.66, 8.848, 13.125], [4.732, 2.351, 9.324], [9.471, 7.399, 7.048], [3.105, 1.671, 14.05], [7.084, 4.106, 5.89], [7.109, 6.104, 11.684], [0.048, 3.343, 11.039], [4.407, 0.817, 14.553], [1.404, 0.515, 17.991], [10.009, 3.853, 5.635], [5.543, 4.683, 8.038], [3.242, 8.871, 12.032], [9.536, 6.854, 11.181], [7.934, 7.153, 10.768], [6.053, 4.352, 13.29], [2.194, 10.042, 11.847], [2.164, 1.002, 8.028], [5.734, 5.284, 12.015], [2.068, 5.464, 8.451], [9.491, 2.512, 11.891], [1.371, 2.627, 10.399], [1.931, 1.739, 15.222], [8.352, 6.4, 7.68], [6.032, 5.204, 6.564], [10.206, 9.215, 8.821], [9.184, 3.307, 22.069], [1.678, 10.168, 21.451], [9.864, 1.851, 20.156], [2.15, 3.253, 17.714], [10.145, 7.318, 16.139], [0.315, 8.618, 19.264], [3.12, 8.568, 21.899], [7.95, 5.294, 16.364], [7.442, 4.385, 20.177], [9.168, 8.438, 17.613], [9.762, 8.651, 23.714], [5.638, 3.674, 20.618], [1.709, 1.573, 23.376], [2.89, 1.531, 21.713], [0.725, 3.552, 16.108], [4.772, 5.705, 20.77], [6.347, 6.504, 16.416], [3.938, 3.35, 21.865], [8.495, 1.388, 21.865], [0.37, 0.113, 19.716], [6.626, 6.062, 18.441], [6.619, 4.724, 22.61], [5.707, 10.451, 20.867], [7.373, 8.309, 16.866], [9.575, 7.001, 21.828], [7.021, 7.714, 23.64], [5.746, 6.588, 22.689], [3.235, 8.432, 19.862], [9.689, 10.143, 21.574], [1.313, 3.523, 21.576], [1.79, 8.619, 23.529], [6.661, 1.905, 21.056], [5.635, 2.752, 15.757], [0.435, 6.894, 23.289], [1.532, 6.783, 21.59], [9.038, 10.373, 18.586], [1.64, 7.386, 15.745], [2.098, 5.057, 19.771], [1.701, 4.998, 23.598], [3.427, 1.83, 18.428], [9.474, 9.933, 16.106], [4.471, 0.777, 17.145], [8.408, 1.141, 17.147], [7.9, 2.808, 17.929], [8.528, 5.211, 21.83], [6.346, 9.272, 19.41], [0.712, 3.439, 19.554], [2.316, 9.042, 16.755], [0.58, 6.628, 19.61], [2.832, 5.144, 21.89], [0.32, 3.356, 23.27], [1.861, 6.834, 17.911], [8.191, 8.511, 22.236], [9.704, 1.391, 23.557], [0.91, 0.138, 16.093], [9.95, 4.938, 20.209], [7.01, 7.055, 14.634], [7.188, 10.304, 22.233], [5.641, 7.407, 19.607], [9.725, 5.182, 23.61], [1.936, 1.77, 19.944], [5.205, 8.359, 21.452], [7.225, 6.983, 21.142], [10.092, 1.844, 16.302], [3.75, 6.734, 22.951], [4.116, 10.492, 22.137], [-0.004, 4.38, 14.517], [9.283, 6.694, 18.62], [8.318, 4.773, 18.354], [4.362, 1.218, 20.05], [4.583, 3.512, 18.847], [0.496, 10.241, 23.163], [7.299, 0.24, 12.72], [3.435, 5.128, 17.7], [7.033, 1.725, 10.324], [5.098, 3.957, 14.673], [4.175, 7.852, 13.058], [2.249, 5.292, 13.528], [6.822, 0.486, 15.93], [1.07, 9.208, 14.635], [2.051, 5.255, 15.801], [2.988, 8.222, 18.16], [9.172, 8.361, 13.594], [0.746, 9.336, 12.136], [9.068, 6.111, 14.542], [4.846, 5.241, 15.863], [4.498, 7.307, 17.808], [4.423, 6.208, 12.385], [10.303, 4.198, 17.789], [3.205, 7.262, 14.41], [7.496, 9.194, 14.639], [8.224, 1.3, 11.551]]}, "run_times": ["melt and quench of 2 cells with the learned potential PET-MAD, 64 runs (164 atoms): 1,967 to 5,320 s each on 4 vCPUs (AMD EPYC, Intel Xeon).", "r²SCAN relaxation, 128 runs (164 atoms): 101 to 835 s each on 16 vCPUs (AMD EPYC, Intel Xeon).", "HSE06 single point, 4 runs (164 atoms): 487 to 615 s each on 16 vCPUs (AMD EPYC)."]}